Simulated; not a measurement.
{"formula": "KMnVTe3", "space_group": "P2_1/m", "property": "magnetic ground state among collinear orders", "method": {"name": "r²SCAN+rVV10", "program": "dft", "known_error": "On insulators without a U in our tests, it told rightly whether a magnet has a net moment or is an antiferromagnet in 124 of 135, missed measured ordered moments by 0.4 μB on average, and gave an order to 9 of 22 that really have none. Its competing phases and elements may have used any of our builds. Put on one zero, their energies agreed within 0.13 meV per atom in nine of ten, but about one magnetic run in fifty ended in another state."}, "notes": ["The moments are spins alone, and a site's is that within a sphere whose radius is about 0.4 of its atom's shortest bond.", "A label such as Te1 counts that element's sites, in the structure's order.", "The values with spin–orbit coupling rest on a further run, with no atom moved and the spins started along c. All the others leave it out."], "caution": "Some of these results are doubtful; see the notes after them.", "values": {"magnetic_order": "antiferromagnetic", "kind_of_order_is_decided_in_this_method": true, "net_moment_μB_per_formula_unit": 0.0, "site_moments_μB": {"Mn": [4.11, -4.11], "V": [2.06, -2.06], "Te1": [0.17, -0.17], "Te2": [0.04, -0.04], "Te3": [0.07, -0.07]}, "with_spin_orbit": {"sizes_of_spin_moments_μB": {"Mn": 4.11, "V": 2.07, "Te": {"from": 0.04, "to": 0.16}}}, "without_it_on_the_same_k_points": {"sizes_of_spin_moments_μB": {"Mn": 4.11, "V": 2.06, "Te": {"from": 0.05, "to": 0.17}}}, "list_of_orders": [{"order": "the ground state's order (spins opposed in all of the Mn–Mn pairs at 3.08 Å, all of the Mn–V pairs at 3.69 Å and none at 7.52 Å)", "energy_meV_per_magnetic_atom": -114}, {"order": "spins opposed in all of the Mn–Mn pairs at 3.08 Å, all of the Mn–V pairs at 3.69 Å and all at 7.52 Å", "energy_meV_per_magnetic_atom": -113}, {"order": "spins opposed in all of the Mn–Mn pairs at 3.08 Å, half of the Mn–V pairs at 3.69 Å and half at 7.52 Å", "energy_meV_per_magnetic_atom": -95}, {"order": "Mn opposed to V (spins opposed in none of the Mn–Mn pairs at 3.08 Å, all of the Mn–V pairs at 3.69 Å and all at 7.52 Å)", "energy_meV_per_magnetic_atom": -18.2}, {"order": "parallel spins", "energy_meV_per_magnetic_atom": 0}]}, "structure": {"cell": {"a": 9.042, "b": 4.166, "c": 10.805, "beta": 119.26}, "sites": [["K", "2e", 0.0457, 0.25, 0.2482], ["Mn", "2e", 0.5255, 0.25, 0.6065], ["V", "2e", 0.4732, 0.25, 0.122], ["Te", "2e", 0.3039, 0.25, 0.841], ["Te", "2e", 0.6883, 0.25, 0.4514], ["Te", "2e", 0.7429, 0.25, 0.8796]], "relaxed_in": "r²SCAN+rVV10", "starting_structure": "a calculated one from the Alexandria database"}, "ground_state": {"method": "r²SCAN+rVV10", "program": "dft", "energy_above_hull_meV_per_atom": 37}, "notes_on_the_results": {"notes": ["By their coarse meshes of k-points, the list's energies can be several meV off.", "The crystal's relaxation moved far from the starting structure.", "Spins are opposed in all of the Mn–Mn pairs at 2.97 Å and in none of the V–V pairs at 3.57 Å.", "This is the lowest state found from 26 collinear starts. The list's distances and energies, per Mn or V atom, are from rougher runs with fewer k-points, on the structure relaxed from parallel spins. With the two compared states relaxed and with the full k-points, this state lies 133 meV per Mn or V atom below parallel spins. The list leaves out further states, from −72 up.", "The ground state's band edges weren't searched for again with spin–orbit coupling, so its gap with that may be too wide.", "Calculated moments can open a gap as narrow as this crystal's in one that is really a metal, as r²SCAN's do in TaSe₂, though a real gap may also be wider."]}}